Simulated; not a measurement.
{"material": "amorphous SiO₂/largely crystalline HfO₂ with an oxide layer of 75% Ca and 25% In", "family": "dipole layers between amorphous silica and largely crystalline hafnia", "design": {"dopant": "In", "codopant": "Ca", "share": 75}, "added_cations_1e14_per_cm2": {"Ca": 5.44, "In": 1.81}, "method": "Learned potentials made this structure. NEP89 quenched the two films, and PET-MAD relaxed them, and then, with every mass set to 25 u, melted the middle of the stack at 5000 K, held it at 3200 K for 4.5 ps, cooled it to 1400 K in 9 ps and then to 100 K, and relaxed it. r²SCAN at 500 eV (PAW, Γ point, dipole correction) then relaxed it for up to 12 steps, towards 0.12 eV/Å. Atoms tagged 0 stayed where the potentials put them, and those tagged 2 moved as one body. The undoped stacks' and crystalline oxides' values were calculated beforehand in the DFT code, with the same PAW files. A threshold shift is the vacuum step of a blank, which is the same stack with a layer of HfO₂, less this stack's.", "check_against_measurements": "This method missed its check: for six elements, differences between mean shifts were 0.32 V off, where 0.25 was allowed and predicting no change gives 0.44. That supports a large change's direction, and not its size. The other quantities are unchecked. No measured shift was compared for Ca. No measured shift was compared for In.", "limits": "There is no silicon channel, gate metal or fixed charge, and the layer was put at the interface by hand. The potentials have no explicit long-range electrostatics. PET-MAD's energies favour large dipoles more than r²SCAN's do, so it probably exaggerates differences between layers. The slab's free faces can set its gap. The melt's height is fixed by an assumed volume for each oxide, which the added thickness mostly repeats.", "note": "This is one small glass. Its step scatters from glass to glass by 0.6 to 1.2 V, depending on the layer, so only the mean of many is a prediction. A state's shares are as the DFT code divides it among the atoms, and another division would give other shares.", "zero_of_the_shifts": "The blank only adds HfO₂ to HfO₂, which should shift nothing, yet its vacuum step lies 0.26 ± 0.05 V from that of the stack with no layer, for an unknown cause. So the zero of these shifts is unsure by about that much, and those from the blank were mostly more negative than the measured ones.", "threshold_shift_of_all_cells_V": {"mean": -0.703, "standard_error": 0.071, "cells": 127, "mean_from_the_stack_with_no_layer": -0.442}, "r2SCAN": {"vacuum_step_hafnia_less_silica_eV": -0.757, "slab_gap_eV": 3.756, "highest_filled_state_shares": {"Si": 0.0, "O": 0.95, "Hf": 0.03, "Ca": 0.01, "In": 0.0}, "lowest_empty_state_shares": {"Si": 0.05, "O": 0.58, "Hf": 0.05, "Ca": 0.03, "In": 0.29}, "threshold_shift_V": -1.095, "largest_force_left_eV_per_angstrom": 0.076, "dopants": {"Ca": {"effective_coordination_number": 4.86, "oxygen_bond_angstrom": 2.367, "share_of_its_oxygens_on_Si": 0.56, "share_of_its_oxygens_on_Hf": 0.6}, "In": {"effective_coordination_number": 4.16, "oxygen_bond_angstrom": 2.081, "share_of_its_oxygens_on_Si": 0.5, "share_of_its_oxygens_on_Hf": 0.5}}, "Si_O_Si_bridges": 41, "oxygens_on_one_Si": 14, "O_O_bonds": 0}, "structure_from_the_learned_potentials": {"cell_angstrom": [10.5, 10.5, 29.0], "elements": "Si Si Si O O O O O Si O O O O O O O O O Si O Si O O O Si O O O O O Si O Si O O Si Si O Si Si Si O O O Si O O O Si O O Si O Si Si O O O O O O O O Si O O O Si Si O Si Si Hf O O Hf Hf O Hf O O O O O O Hf O Hf O Hf Hf O O Hf Hf O O O O Hf O O Hf O O O O Hf Hf Hf O Hf O O O O O Hf O O O O O Hf O Hf Hf O Hf O O O Hf O Hf O O O O O Hf O O O O Ca Ca O O O In Ca O O O Ca Ca Ca O O In", "tags": "10100011001001011011010010101011010110001111011001101101000110010101100012212221222112122222121212221112112111221111212111212122111122222121112111111111111111111", "positions_angstrom": [[7.047, 8.599, 13.436], [5.356, 6.507, 6.036], [5.549, 1.609, 9.385], [4.18, 5.397, 5.875], [1.628, 4.806, 5.803], [1.114, 8.47, 7.97], [4.602, 2.348, 10.473], [5.583, 3.899, 12.29], [8.049, 5.33, 6.248], [6.78, 2.412, 8.701], [5.163, 1.638, 13.645], [6.089, 2.103, 6.184], [2.906, 4.525, 8.099], [2.269, 0.903, 15.249], [0.042, 10.028, 6.171], [0.139, 5.07, 12.312], [6.315, 9.213, 12.117], [6.75, 5.894, 5.443], [2.922, 5.554, 9.34], [5.758, 8.287, 14.477], [1.043, 8.726, 6.378], [7.902, 7.297, 13.082], [2.514, 9.02, 5.819], [9.442, 9.755, 8.504], [0.074, 1.999, 9.622], [4.476, 9.098, 7.722], [5.468, 7.999, 9.961], [7.927, 3.803, 6.756], [0.934, 10.224, 12.906], [8.487, 1.21, 6.953], [0.267, 4.829, 10.726], [2.623, 4.583, 16.135], [0.017, 8.71, 9.128], [1.535, 5.84, 10.213], [3.513, 2.834, 6.162], [0.116, 10.375, 11.559], [6.317, 2.684, 13.161], [0.571, 7.324, 5.717], [4.574, 1.642, 6.535], [4.758, 7.742, 8.556], [4.252, 3.684, 11.405], [8.98, 1.9, 9.94], [6.558, 0.527, 10.151], [3.749, 9.69, 11.17], [0.358, 5.767, 6.156], [0.706, 3.436, 9.988], [0.823, 1.087, 10.743], [5.62, 6.753, 7.619], [9.351, 6.058, 8.682], [2.968, 3.331, 12.302], [9.323, 5.074, 9.958], [4.083, 9.208, 6.141], [3.989, 4.982, 10.417], [0.846, 1.576, 15.674], [9.804, 0.37, 7.375], [9.613, 7.443, 9.435], [4.896, 7.964, 5.417], [0.142, 5.61, 7.777], [4.504, 1.344, 8.14], [7.418, 1.979, 12.135], [0.364, 2.822, 14.757], [0.369, 1.413, 8.08], [4.37, 0.25, 5.717], [5.0, 8.72, 11.339], [9.456, 5.36, 5.421], [4.366, 7.502, 12.35], [3.315, 7.041, 8.722], [4.256, 7.876, 13.966], [7.935, 1.067, 10.93], [8.207, 6.273, 7.568], [3.06, 4.377, 6.476], [7.349, 2.369, 7.165], [4.585, 4.982, 19.388], [10.032, 5.094, 23.527], [6.536, 7.901, 23.582], [6.265, 7.582, 18.203], [1.286, 9.052, 23.151], [10.034, 10.344, 23.528], [8.283, 3.801, 23.156], [8.548, 2.911, 16.884], [1.284, 7.582, 21.761], [1.283, 5.058, 21.569], [3.033, 5.094, 23.523], [7.182, 3.439, 14.28], [8.447, 0.628, 17.946], [3.034, 1.218, 22.053], [9.996, 0.892, 19.921], [8.286, 9.051, 23.156], [6.531, 2.651, 23.583], [6.533, 1.215, 22.058], [1.284, 3.802, 23.151], [8.282, 2.33, 21.769], [6.705, 8.815, 19.704], [3.035, 6.468, 22.053], [8.384, 9.901, 19.498], [4.792, 10.307, 21.57], [3.1, 0.678, 19.846], [3.035, 7.904, 23.578], [4.79, 5.058, 21.571], [4.784, 3.802, 23.153], [6.854, 0.96, 16.066], [2.814, 3.984, 19.162], [9.821, 7.264, 17.229], [8.285, 7.581, 21.767], [7.9, 3.17, 19.217], [10.309, 0.312, 15.57], [8.283, 5.055, 21.573], [1.327, 5.317, 19.487], [8.405, 5.064, 19.475], [1.242, 9.232, 14.86], [4.787, 7.582, 21.765], [10.032, 1.216, 22.056], [4.654, 6.228, 17.744], [10.308, 3.999, 19.167], [7.853, 9.775, 14.136], [5.378, 3.585, 18.204], [8.283, 10.306, 21.573], [6.683, 2.064, 17.843], [6.534, 5.092, 23.53], [2.02, 8.308, 16.4], [3.04, 6.387, 19.97], [3.335, 9.217, 14.09], [1.282, 10.307, 21.569], [8.348, 10.147, 15.996], [10.037, 7.903, 23.579], [2.942, 6.434, 16.637], [4.788, 9.052, 23.154], [1.282, 2.331, 21.762], [9.718, 2.292, 18.415], [7.546, 8.648, 17.067], [4.675, 8.816, 18.103], [9.997, 6.318, 19.996], [6.536, 6.465, 22.057], [4.785, 2.332, 21.763], [10.033, 6.467, 22.055], [6.535, 10.342, 23.532], [3.036, 10.344, 23.522], [0.912, 1.936, 17.29], [3.032, 2.654, 23.577], [9.849, 8.366, 15.572], [4.848, 10.359, 19.338], [1.073, 6.318, 17.739], [10.034, 2.653, 23.58], [6.471, 6.044, 19.816], [8.994, 10.427, 11.51], [3.216, 2.702, 17.427], [1.872, 4.44, 13.986], [1.072, 7.611, 13.581], [9.788, 5.631, 15.411], [9.854, 8.781, 18.644], [9.725, 6.753, 13.698], [4.848, 0.202, 15.432], [4.841, 1.043, 17.676], [0.592, 9.097, 10.584], [6.561, 0.955, 19.75], [3.154, 0.97, 12.56], [1.294, 9.95, 19.356], [2.167, 7.932, 11.691], [3.651, 6.624, 14.747], [8.185, 6.239, 17.843], [8.964, 3.775, 15.107]]}, "structure_after_r2SCAN": {"cell_angstrom": [10.5, 10.5, 29.0], "elements": "Si Si Si O O O O O Si O O O O O O O O O Si O Si O O O Si O O O O O Si O Si O O Si Si O Si Si Si O O O Si O O O Si O O Si O Si Si O O O O O O O O Si O O O Si Si O Si Si Hf O O Hf Hf O Hf O O O O O O Hf O Hf O Hf Hf O O Hf Hf O O O O Hf O O Hf O O O O Hf Hf Hf O Hf O O O O O Hf O O O O O Hf O Hf Hf O Hf O O O Hf O Hf O O O O O Hf O O O O Ca Ca O O O In Ca O O O Ca Ca Ca O O In", "tags": "10100011001001011011010010101011010110001111011001101101000110010101100012212221222112122222121212221112112111221111212111212122111122222121112111111111111111111", "positions_angstrom": [[7.341, 8.305, 13.268], [5.356, 6.507, 6.036], [5.583, 1.566, 9.381], [4.18, 5.397, 5.875], [1.628, 4.806, 5.803], [1.114, 8.47, 7.97], [4.665, 2.29, 10.494], [5.685, 3.827, 12.295], [8.049, 5.33, 6.248], [6.78, 2.412, 8.701], [5.315, 1.534, 13.646], [6.089, 2.103, 6.184], [2.906, 4.525, 8.099], [2.591, 0.678, 15.0], [0.042, 10.028, 6.171], [0.195, 4.89, 12.271], [6.587, 9.037, 12.021], [6.75, 5.894, 5.443], [2.963, 5.53, 9.351], [6.052, 8.056, 14.324], [1.043, 8.726, 6.378], [8.114, 6.957, 12.886], [2.514, 9.02, 5.819], [9.442, 9.755, 8.504], [0.12, 1.959, 9.629], [4.476, 9.098, 7.722], [5.574, 7.984, 9.888], [7.927, 3.803, 6.756], [1.12, 9.986, 12.832], [8.487, 1.21, 6.953], [0.315, 4.77, 10.678], [2.946, 4.344, 16.032], [0.017, 8.71, 9.128], [1.575, 5.802, 10.211], [3.513, 2.834, 6.162], [0.225, 10.301, 11.556], [6.434, 2.612, 13.16], [0.571, 7.324, 5.717], [4.574, 1.642, 6.535], [4.758, 7.742, 8.556], [4.345, 3.643, 11.408], [9.025, 1.866, 9.93], [6.625, 0.484, 10.121], [3.979, 9.665, 11.225], [0.358, 5.767, 6.156], [0.762, 3.398, 9.928], [0.876, 1.061, 10.765], [5.62, 6.753, 7.619], [9.351, 6.058, 8.682], [3.073, 3.285, 12.311], [9.364, 5.052, 9.941], [4.083, 9.208, 6.141], [4.051, 4.93, 10.402], [1.151, 1.283, 15.463], [9.804, 0.37, 7.375], [9.607, 7.445, 9.435], [4.896, 7.964, 5.417], [0.142, 5.61, 7.777], [4.504, 1.344, 8.14], [7.515, 1.904, 12.124], [0.613, 2.508, 14.549], [0.369, 1.413, 8.08], [4.37, 0.25, 5.717], [5.202, 8.649, 11.311], [9.456, 5.36, 5.421], [4.584, 7.358, 12.227], [3.315, 7.041, 8.722], [4.539, 7.612, 13.86], [8.013, 1.0, 10.911], [8.207, 6.273, 7.568], [3.06, 4.377, 6.476], [7.349, 2.369, 7.165], [4.987, 4.439, 19.187], [10.435, 4.478, 23.319], [6.938, 7.285, 23.374], [6.692, 7.018, 17.982], [1.688, 8.436, 22.943], [10.437, 9.728, 23.32], [8.686, 3.185, 22.948], [8.935, 2.359, 16.661], [1.687, 6.966, 21.553], [1.685, 4.441, 21.361], [3.436, 4.478, 23.314], [7.331, 3.321, 14.292], [8.821, 0.103, 17.75], [3.437, 0.602, 21.844], [10.402, 0.321, 19.7], [8.689, 8.435, 22.948], [6.934, 2.035, 23.375], [6.936, 0.599, 21.85], [1.686, 3.186, 22.943], [8.684, 1.714, 21.561], [7.087, 8.252, 19.47], [3.438, 5.852, 21.845], [8.75, 9.376, 19.31], [5.195, 9.691, 21.362], [3.482, 0.012, 19.656], [3.438, 7.288, 23.37], [5.192, 4.442, 21.363], [5.187, 3.186, 22.945], [7.197, 0.446, 15.883], [3.216, 3.446, 18.94], [10.135, 6.765, 17.038], [8.687, 6.965, 21.559], [8.308, 2.599, 19.019], [10.675, -0.044, 15.456], [8.686, 4.438, 21.364], [1.712, 4.771, 19.264], [8.798, 4.497, 19.282], [1.586, 8.901, 14.802], [5.189, 6.966, 21.556], [10.434, 0.6, 21.847], [5.086, 5.693, 17.567], [10.69, 3.469, 18.937], [8.302, 9.37, 13.946], [5.792, 3.085, 17.974], [8.686, 9.689, 21.365], [7.055, 1.541, 17.659], [6.936, 4.476, 23.322], [2.363, 8.058, 16.385], [3.434, 5.841, 19.743], [3.599, 8.932, 14.022], [1.685, 9.691, 21.361], [8.736, 9.68, 15.834], [10.44, 7.287, 23.371], [3.344, 6.154, 16.59], [5.19, 8.436, 22.945], [1.684, 1.715, 21.554], [10.111, 1.747, 18.216], [7.988, 8.077, 16.828], [5.087, 8.262, 17.804], [10.38, 5.747, 19.796], [6.938, 5.849, 21.848], [5.187, 1.716, 21.555], [10.436, 5.85, 21.846], [6.937, 9.726, 23.324], [3.438, 9.728, 23.313], [1.296, 1.649, 17.057], [3.435, 2.038, 23.369], [10.225, 7.985, 15.434], [5.224, 9.788, 19.086], [1.441, 5.944, 17.607], [10.437, 2.037, 23.372], [6.877, 5.481, 19.626], [9.102, 10.38, 11.483], [3.613, 2.333, 17.096], [1.97, 4.374, 13.971], [1.388, 7.291, 13.504], [10.126, 5.292, 15.248], [10.19, 8.236, 18.488], [9.956, 6.533, 13.577], [5.166, -0.147, 15.265], [5.177, 0.561, 17.495], [0.684, 9.062, 10.536], [6.941, 0.381, 19.538], [3.297, 0.945, 12.611], [1.688, 9.27, 19.157], [2.35, 7.986, 11.643], [3.988, 6.371, 14.681], [8.552, 5.664, 17.64], [9.21, 3.446, 14.987]]}, "run_times": ["melt and quench of 2 cells with the learned potential PET-MAD, 64 runs (161 atoms): 2,178 to 7,550 s each on 4 vCPUs (AMD EPYC, Intel Xeon).", "r²SCAN relaxation, 127 runs (161 atoms): 115 to 838 s each on 16 vCPUs (AMD EPYC, Intel Xeon).", "HSE06 single point, 4 runs (161 atoms): 594 to 730 s each on 16 vCPUs (AMD EPYC)."]}